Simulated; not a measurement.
{"formula": "ScAl", "space_group": "Pm-3m", "property": "phonon-limited electrical resistivity", "method": {"name": "Harmonic phonons and their coupling to the electrons by linear response in r²SCAN, without spin–orbit coupling, and then the Boltzmann equation, whose result our own script scales to the converged plasma energy", "program": "dft", "known_error": "In our tests it gave 0.35 to 1.6 times the measured resistivities of 37 compounds, and typically 0.85 times."}, "notes": ["The mesh of phonons stands for a supercell 14 Å wide. The electrons' smearing of 0.4 eV, with which the phonons were calculated, can hide a weak charge-density wave. For the sums over the Fermi surface, the phonons and their coupling were interpolated onto a much denser mesh.", "The wire is a square one along an edge of the cubic cell, whose walls scatter every electron diffusely. Wires in other directions may differ: in our two tests on cubic metals, they gave up to 7% more in NiAl, and about twice as much in ReO₃.", "In our tests on 20 superconductors, λ in r²SCAN was typically 1.5 times the value inferred from experiment.", "The remaining notes are on the crystal's structure and ground state.", "A real form can lie above another if it is made at high pressure or temperature. DFT can also misrank two forms, as r²SCAN puts rutile above anatase, and hcp Co above bcc."], "caution": "The crystal's structure or ground state is in some doubt; see the notes after the results.", "values": {"resistivity_300K_microohm_cm": 15, "resistivity_rise_300K_percent_per_K": 0.38, "resistivity_77K_microohm_cm": 1.9, "resistivity_of_8nm_wire_along_best_of_three_axes_300K_microohm_cm": 38, "current_weighted_mean_free_path_300K_nm": 14, "drude_lifetime_300K_fs": 25, "electronic_thermal_conductivity_by_wiedemann_franz_300K_W_per_m_K": 50, "plasma_energy_eV": 3.7, "root_mean_square_fermi_speed_1e6_m_per_s": 0.52, "states_of_both_spins_at_fermi_level_per_eV_per_atom": 0.36, "electron_phonon_coupling_lambda": 0.18, "transport_electron_phonon_coupling": 0.19, "phonon_energy_below_which_half_of_the_transport_coupling_lies_meV": 22, "phonon_energy_below_which_half_of_the_resistivity_at_77K_lies_meV": 16}, "structure": {"cell": {"a": 3.37}, "sites": [["Sc", "1a", 0, 0, 0], ["Al", "1b", 0.5, 0.5, 0.5]], "relaxed_in": "r²SCAN", "starting_structure": "a calculated one from the Materials Project"}, "ground_state": {"method": "r²SCAN", "program": "dft", "energy_above_hull_meV_per_atom": 6, "magnetic_order": "none"}, "notes_on_the_results": {"notes": ["In μΩ cm, the resistivity is 1207 times the transport coupling, λ_tr, over the square of the plasma energy in eV, times 0.94 for how fully 300 K excites the phonons, and times 0.93 for the rest: the current favours the states that scatter least, and the bands change within kT of the Fermi level. The rise with temperature and the value at 77 K are by Ziman's formula, which at 77 K lay 10 to 80% above the full Boltzmann equation in our tests.", "The mean free path isn't scaled to the converged plasma energy, and its convergence with the mesh for the Fermi surface wasn't checked. With an eighth of the points on the mesh for the Fermi surface, the resistivity comes out 1% higher, and the wire's differs by under 1%. The full mesh's density of states is within 3% of the converged one. The phonons' own mesh wasn't refined. At q = (0.5, 0, 0) and q = (0.5, 0.5, 0) in the reciprocal axes of the cell that is given, where a distortion would double the primitive cell, the phonons are merely interpolated, so an instability there could be missed.", "The remaining notes are on the crystal's structure and ground state.", "The crystal lies 6 meV per atom above another structure of this formula, one from OQMD in space group Pbam."]}, "run_times": {"this_property": ["r²SCAN single point (2 atoms, 256 k-points): 2 s on 4 vCPUs (AMD EPYC 9R45).", "r²SCAN relaxation, 2 runs (2 atoms, 2 steps): 4 s (2,916 k-points) and 5 s (5,488 k-points) on 4 vCPUs (Intel Xeon 6975P-C).", "r²SCAN DFPT electron–phonon coupling with its ground state, Boltzmann resistivity and Eliashberg equations (2 atoms, 1,458 k-points, 54-point q-mesh, 35,152-point fine k- and q-mesh): 5.0 min on 16 vCPUs (AMD EPYC).", "Together these used 81 vCPU-minutes."]}}